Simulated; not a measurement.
{"formula": "Ca2SnTe3", "space_group": "P-3m1", "property": "relaxed structure and formation energy", "method": {"name": "r²SCAN+rVV10", "program": "our DFT code"}, "notes": ["A learned potential took the relaxation's first steps, and DFT finished it. No distortion of lower symmetry was looked for, except any that an order of spins or orbitals brings, so the crystal may be unstable against one.", "The values with spin–orbit coupling rest on a further run, with no atom moved. All the others leave it out. In our tests on six compounds, our DFT code and VASP differed by 0.01 eV per atom on average in the coupling's effect on the formation energy.", "The hull is built from a list of measured and predicted phases of these elements, in the same method. Most of those were relaxed by a learned potential and then loosely by DFT, which in a few left the potential's cell as it was.", "A label such as Te1 counts that element's sites, in the structure's order.", "The formation energy is relative to fcc Ca, grey Sn and trigonal Te.", "The gap in r²SCAN+rVV10 is typically 20 to 30% too narrow, by our tests.", "With spin–orbit coupling a gap in r²SCAN+rVV10 is usually too narrow, so it needn't be nearer the real one than the gap without."], "structure": {"cell": {"a": 4.49, "c": 11.07}, "sites": [["Ca", "2d", "1/3", "2/3", 0.335], ["Sn", "1a", 0, 0, 0], ["Te", "1b", 0, 0, 0.5], ["Te", "2d", "1/3", "2/3", 0.8316]], "relaxed_in": "r²SCAN+rVV10", "before_relaxation": {"source": "a calculated one from the Open Quantum Materials Database", "space_group": "P-3m1", "cell": {"a": 4.527, "c": 11.158}, "sites": [["Ca", "2d", "1/3", "2/3", 0.3349], ["Sn", "1a", 0, 0, 0], ["Te", "1b", 0, 0, 0.5], ["Te", "2d", "1/3", "2/3", 0.8314]]}}, "values": {"formation_energy_eV_per_atom": -1.344, "energy_above_hull_meV_per_atom": 35, "cohesive_energy_eV_per_atom": 3.91, "band_gap_eV": 1.52, "gap_is_direct": false, "least_direct_gap_eV": 1.57, "density_g_per_cm3": 5.0, "volume_Å3_per_atom": 32.21, "magnetic_order": "none", "formation_energy_with_spin_orbit_eV_per_atom": -1.333, "band_gap_with_spin_orbit_eV": 1.35, "least_direct_gap_with_spin_orbit_eV": 1.35, "dimensions_of_bonding": 3, "is_polar": false, "nearest_neighbours_Å": {"Ca–Te": 3.17, "Sn–Te": 3.19}, "neighbours": {"Ca": "6 Te (3 at 3.17 and 3 at 3.18 Å) [CaTe₆ octahedron]", "Sn": "6 Te at 3.19 Å [SnTe₆ octahedron]", "Te1": "6 Ca at 3.17 Å", "Te2": "3 Ca at 3.18 Å and 3 Sn at 3.19 Å"}, "lowest_mixture_of_other_formulas": [{"formula": "CaTe", "space_group": "Fm-3m", "share_of_atoms": 0.667, "formation_energy_eV_per_atom": -1.927, "structure_is_from": "the Materials Project"}, {"formula": "SnTe", "space_group": "Fm-3m", "share_of_atoms": 0.333, "formation_energy_eV_per_atom": -0.283, "structure_is_from": "the Materials Project"}], "energy_above_that_mixture_meV_per_atom": 35}, "notes_on_the_results": {"notes": ["Through its 6 Te, Ca shares edges with 9 Ca and 3 Sn, and corners with 3 Ca (Ca–Te–Ca 180°) and 3 Sn. Through its 6 Te, Sn shares edges with 6 Ca and 6 Sn, and corners with 6 Ca.", "Another structure of this formula, one from Alexandria in space group Immm, lies 7 meV per atom below the crystal. That structure has a formation energy of −1.352 eV per atom and 32.2 Å³ per atom, and is listed with 6 atoms in its primitive cell. On its own mesh of k-points, that structure's gap is 1.3 eV in r²SCAN+rVV10.", "No moments survive from a start with parallel spins.", "The band gap is indirect, from A to M. The least direct gap lies at A."], "on_the_method": {"known_error": "On compounds with a large volume per atom in our tests, it missed measured formation enthalpies by 0.06 eV per atom and volumes by 1.7% on average. Its competing phases and elements may have used any of our builds. Put on one zero, their energies agreed within 0.13 meV per atom in nine of ten, but about one magnetic run in fifty ended in another state."}}, "run_times": {"relaxation_and_ground_state": ["The learned potential PET-MAD, first guess at the structure, which DFT may not use (6 atoms): 13 s on 4 vCPUs (AMD EPYC).", "Our DFT code, r²SCAN+rVV10 single point, 3 runs (6 atoms): from 4 s (36 k-points) to 9 s (243 k-points) on 4 vCPUs (AMD EPYC), summing to 22 s.", "Our DFT code, r²SCAN+rVV10 relaxation (6 atoms, 50 k-points, 5 steps): 11 s on 4 vCPUs (AMD EPYC).", "Our DFT code, r²SCAN+rVV10 single point with band energies, 2 runs (6 atoms, 50 k-points): 8 s (bands at 28 k-points) and 9 s (bands at 53 k-points) on 4 vCPUs (AMD EPYC).", "Our DFT code, r²SCAN+rVV10+SOC single point with band energies (6 atoms, 36 k-points, bands at 8 k-points): 12 s on 4 vCPUs (AMD EPYC).", "Our DFT code, r²SCAN+rVV10+SOC single point with band energies (6 atoms, 36 k-points, with a search for the band edges over many further k-points): 7 s on 16 vCPUs (AMD EPYC).", "Together these used 6.9 vCPU-minutes."]}}